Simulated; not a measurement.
{"formula": "ScRhPtAu", "space_group": "Pmmm", "property": "Bader charges", "method": {"name": "r²SCAN, with Bader's analysis of the density", "program": "our DFT code", "known_error": "In our tests on over 100 crystals, our DFT code's and VASP's mean charges of an element differed by 0.01 e in the median, and by about 0.3 e at most, in perchlorates, where our DFT code's match a calculation with all the electrons."}, "notes": ["A Bader charge is not an oxidation state: in a salt it's usually smaller, and in an alloy it also counts how the atoms share the space.", "Our own script averages the atoms' charges, and gives any maximum of the density on a bond between two like atoms of a non-metal or metalloid to those atoms.", "Electrons between the atoms, as in an electride, count as an atom's unless the density has a maximum there.", "The values leave out spin–orbit coupling."], "structure": {"cell": {"a": 3.891, "b": 4.034, "c": 4.069}, "sites": [["Sc", "1a", 0, 0, 0], ["Rh", "1f", 0.5, 0.5, 0], ["Pt", "1d", 0.5, 0, 0.5], ["Au", "1g", 0, 0.5, 0.5]], "relaxed_in": "r²SCAN", "starting_structure": "a calculated one from the Alexandria database"}, "values": {"mean_charges_e": {"Sc": 1.68, "Rh": -0.37, "Pt": -0.75, "Au": -0.56}, "mean_basin_volumes_Å3": {"Sc": 9.5, "Rh": 16.8, "Pt": 19.2, "Au": 18.5}}, "ground_state": {"method": "r²SCAN", "program": "our DFT code", "energy_above_hull_meV_per_atom": 12, "magnetic_order": "none"}, "run_times": {"this_property": ["Our DFT code, r²SCAN single point with Bader charges (4 atoms, 3,380 k-points): 31 s on 4 vCPUs (AMD EPYC)."]}}